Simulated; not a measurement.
{"formula": "TlAsF6", "space_group": "R-3", "property": "phonon spectrum", "method": {"name": "harmonic phonons by finite displacements in r²SCAN", "program": "The DFT code for the forces and phonopy 4.13 for the interpolation, with our own scripts for the force constants and sums", "known_error": "In our tests of r²SCAN on insulators without moments, the highest optical frequency at Γ, without any longitudinal shift, was typically 1.3% from the measured one (91 crystals) and the entropy at 298 K 1.2% (62), with nine in ten within about 6 and 4%, but one soft polar mode was 30% too low."}, "notes": ["The force constants are from frozen waves at 6 distinct wavevectors, on a superlattice that is at least 13 Å across.", "The LO–TO splitting is from Born charges and ε∞ found by perturbation theory with r²SCAN.", "The optical frequencies at Γ are without the shift of the longitudinal modes.", "The sums over the modes are given whether or not the crystal survives to each temperature, and leave out anharmonicity and thermal expansion.", "An instability between the calculated wavevectors could be missed, as could a weak one to a uniform strain.", "The Debye temperature is that of a Debye spectrum with the same mean frequency, and can lie far from the usual one, which rests on the sound waves.", "The dispersion's lines are in the reciprocal axes of the conventional cell, and run from Γ up to the wave that doubles the primitive cell. A point with * is interpolated, which is least sure for the lowest branches, and can make a real mode imaginary. At ζ = 0 the longitudinal modes have their shift for that direction.", "Wavevectors q are in the reciprocal axes of the conventional cell.", "The vibrations are calculated without spin–orbit coupling, which can shift them with such heavy atoms.", "The remaining notes are on the crystal's structure and ground state.", "Without spin–orbit coupling, the gap in r²SCAN of a halide of Tl or Pb is typically about 10% too narrow.", "With spin–orbit coupling a gap in r²SCAN is usually too narrow, so it needn't be nearer the real one than the gap without."], "structure": {"cell": {"a": 7.471, "c": 7.524}, "sites": [["Tl", "3a", 0, 0, 0], ["As", "3b", 0, 0, 0.5], ["F", "18f", 0.0585, 0.2118, 0.635]], "relaxed_in": "r²SCAN", "starting_structure": "a calculated one from the Materials Project"}, "values": {"has_imaginary_modes": false, "highest_frequency_cm-1": 720, "optical_frequencies_at_gamma_cm-1": [46, 46, 59, 71, 79, 79, 235, 240, 240, 356, 360, 360, 369, 369, 376, 554, 554, 662, 663, 663, 665], "highest_longitudinal_frequency_at_gamma_cm-1": 720, "frequencies_at_zone_boundary_cm-1": {"q = (0, 1/2, 1)": [22, 34, 38, 54, 57, 64, 74, 74, 82, 231, 238, 243, 349, 359, 362, 369, 386, 390, 553, 572, 659, 661, 677, 681], "q = (1/2, 0, 1/2)": [28, 36, 45, 53, 57, 64, 73, 77, 78, 232, 240, 245, 352, 355, 360, 368, 376, 405, 550, 554, 661, 662, 667, 720], "q = (0, 0, 3/2)": [38, 38, 47, 58, 58, 63, 78, 78, 86, 230, 240, 240, 350, 350, 356, 386, 386, 393, 558, 558, 660, 672, 672, 680]}, "dispersion_cm-1": {"(ζ, 0, 0)": {"ζ = 0": [0, 0, 0, 46, 59, 71, 79, 79, 80, 235, 240, 240, 357, 360, 360, 369, 376, 394, 554, 554, 662, 663, 665, 716], "ζ = 3/8*": [13, 24, 40, 45, 62, 64, 72, 75, 76, 233, 239, 241, 356, 357, 359, 371, 378, 391, 552, 556, 661, 663, 670, 707], "ζ = 3/4*": [25, 32, 39, 49, 55, 64, 71, 74, 81, 231, 239, 241, 351, 354, 362, 377, 383, 388, 556, 556, 661, 665, 674, 689], "ζ = 9/8*": [28, 32, 33, 51, 53, 62, 73, 76, 82, 231, 239, 241, 351, 353, 363, 379, 384, 385, 554, 557, 661, 667, 674, 685], "ζ = 3/2": [22, 34, 38, 54, 57, 64, 74, 74, 82, 231, 238, 243, 349, 359, 362, 369, 386, 390, 553, 572, 659, 661, 677, 681]}, "(ζ, ζ, 0)": {"ζ = 0": [0, 0, 0, 46, 59, 71, 79, 79, 80, 235, 240, 240, 357, 360, 360, 369, 376, 394, 554, 554, 662, 663, 665, 716], "ζ = 1/6*": [9, 19, 34, 46, 62, 66, 72, 74, 81, 234, 239, 240, 356, 358, 360, 369, 379, 392, 551, 556, 661, 663, 669, 711], "ζ = 1/4*": [13, 26, 44, 48, 61, 64, 66, 75, 79, 233, 238, 241, 353, 359, 360, 368, 382, 391, 550, 560, 661, 662, 672, 703], "ζ = 1/3*": [17, 31, 43, 52, 58, 64, 65, 77, 78, 232, 238, 242, 351, 359, 361, 368, 384, 390, 551, 564, 660, 661, 675, 694], "ζ = 1/2": [22, 34, 38, 54, 57, 64, 74, 74, 82, 231, 238, 243, 349, 359, 362, 369, 386, 390, 553, 572, 659, 661, 677, 681]}, "(0, 0, ζ)": {"ζ = 0": [0, 0, 0, 46, 46, 71, 79, 79, 94, 235, 240, 240, 357, 360, 360, 369, 369, 412, 554, 554, 662, 663, 663, 720], "ζ = 3/8*": [20, 20, 41, 53, 53, 73, 78, 78, 81, 235, 241, 241, 355, 357, 357, 374, 374, 409, 553, 553, 662, 668, 668, 714], "ζ = 3/4": [27, 27, 44, 53, 53, 60, 75, 75, 79, 233, 241, 241, 353, 353, 358, 380, 380, 394, 553, 553, 661, 671, 671, 697], "ζ = 9/8*": [32, 34, 34, 53, 53, 63, 75, 75, 84, 231, 240, 240, 351, 351, 362, 384, 384, 385, 556, 556, 660, 671, 671, 683], "ζ = 3/2": [38, 38, 47, 58, 58, 63, 78, 78, 86, 230, 240, 240, 350, 350, 356, 386, 386, 393, 558, 558, 660, 672, 672, 680]}}, "density_of_states": {"bin_width_cm-1": 40, "percent_of_modes": [10, 25, 3, 0, 0, 7, 6, 0, 12, 12, 1, 0, 0, 6, 2, 0, 13, 4]}, "mean_frequency_cm-1": 302, "mean_frequency_by_element_cm-1": {"Tl": 41, "As": 344, "F": 338}, "debye_temperature_of_the_mean_frequency_K": 579, "widest_gap_cm-1": 138, "branch_groups": [{"branches": 9, "range_cm-1": [0, 94], "kinetic_energy_percent": {"F": 54, "Tl": 33, "As": 13}}, {"branches": 3, "range_cm-1": [230, 245], "kinetic_energy_percent": {"F": 100}}, {"branches": 6, "range_cm-1": [349, 412], "kinetic_energy_percent": {"F": 85, "As": 15}}, {"branches": 2, "range_cm-1": [550, 572], "kinetic_energy_percent": {"F": 100}}, {"branches": 4, "range_cm-1": [659, 720], "kinetic_energy_percent": {"F": 77, "As": 23}}], "zero_point_energy_meV_per_atom": 56.1, "vibrational_free_energy_meV_per_atom": {"50 K": 55, "100 K": 50, "200 K": 31, "298 K": 4, "600 K": -115, "1000 K": -329}, "vibrational_entropy_J_per_K_mol_atoms": {"50 K": 6.6, "100 K": 13.0, "200 K": 22.5, "298 K": 29.8, "600 K": 45.1, "1000 K": 57.3}, "isochoric_heat_capacity_J_per_K_mol_atoms": {"50 K": 7.6, "100 K": 11.0, "200 K": 16.7, "298 K": 19.9, "600 K": 23.4, "1000 K": 24.3}, "isochoric_specific_heat_at_298_K_J_per_g_K": 0.405, "mean_on_site_force_constant_N_per_m": {"Tl": 25, "As": 819, "F": 180}, "rms_displacement_along_one_axis_at_298_K_Å": {"Tl": 0.183, "As": 0.144, "F": 0.193}, "rms_displacement_along_one_axis_at_0_K_Å": {"Tl": 0.048, "As": 0.045, "F": 0.075}, "rms_displacement_by_axis_at_298_K_Å": {"Tl": {"c": 0.187, "perpendicular to c": 0.181}, "As": {"c": 0.168, "perpendicular to c": 0.13}, "F": {"c": 0.217, "perpendicular to c": 0.179}}}, "ground_state": {"method": "r²SCAN", "program": "dft", "energy_above_hull_meV_per_atom": 0, "magnetic_order": "none"}, "notes_on_the_results": {"notes": ["The zone's boundary is listed only where a wave doubles the cell. The softest mode there has 61% of its kinetic energy on Tl, 24% on F and 15% on As, and moves the atoms mostly along c. Tl moves furthest."]}, "run_times": {"this_property": ["r²SCAN single point, 43 runs: from 7 s (8 atoms, 128 k-points) to 26 s (16 atoms, 4×4×4 k-mesh) on 4 vCPUs (AMD EPYC), summing to 15 min.", "r²SCAN single point, 16 runs (32 atoms, 32 k-points): 12 to 18 s each on 16 vCPUs (AMD EPYC), summing to 3.6 min.", "r²SCAN DFPT permittivity and Born charges with their ground state (8 atoms, 81 k-points, further k-points of its own for the field's response): 7 s on 16 vCPUs (AMD EPYC).", "phonopy, phonon spectrum and thermal properties from given force constants (8 atoms): 3 s on 4 vCPUs (AMD EPYC).", "phonopy, phonon density of states from given force constants (8 atoms): 2 s on 4 vCPUs (AMD EPYC).", "phonopy, phonon dispersion from given force constants (8 atoms): 2 s on 4 vCPUs (AMD EPYC).", "Together these used 2.0 vCPU-hours."]}}